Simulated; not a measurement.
{"formula": "HgS", "space_group": "P3_221", "property": "core-level binding energy in X-ray photoemission", "of": {"line": "Hg 4f7/2"}, "method": {"name": "HSE06 without the valence electrons' spin–orbit coupling, with a core electron taken out of one atom in a supercell of 54 atoms, and the valence electrons relaxed (ΔSCF)", "program": "dft", "known_error": "In our tests without moments, this calculation in HSE06 put 15 measured lines of elements past Ti too low by 0.4 to 2.8 eV, so only differences between one element's crystals should be set against measurements."}, "notes": ["The hole leaves the supercell charged. The DFT code adds 0.25 eV for its periodic images, with the electrons' permittivity of 7.1 to 8.8 that it gives in r²SCAN.", "Counted from the valence band's top, an energy tells as much of that top as of the atom's charge, and a spectrum that is counted from the Fermi level would lie higher.", "The energies are the calculation's own, with no measured line to set their scale. In the supercell, the DFT code's search for a lower state of the electrons was off. Satellites, vibrations and surfaces are left out.", "The remaining notes are on the crystal's structure and ground state.", "The gap in r²SCAN+rVV10 is typically 20 to 30% too narrow, by our tests."], "values": {"binding_energy_from_the_valence_band_top_eV": 98.15, "counted_from": "the valence band's top"}, "structure": {"cell": {"a": 4.161, "c": 9.534}, "sites": [["Hg", "3a", 0.2768, 0, "2/3"], ["S", "3b", 0.5076, 0, "1/6"]], "relaxed_in": "r²SCAN+rVV10", "starting_structure": "a measured one from the Crystallography Open Database"}, "ground_state": {"method": "r²SCAN+rVV10", "program": "dft", "energy_above_hull_meV_per_atom": 0, "magnetic_order": "none"}, "notes_on_the_results": {"notes": ["The same calculation in plain r²SCAN gives 99.57 eV. Part of that difference is the core's own, and alike in all of the element's crystals."]}, "run_times": {"this_property": ["HSE06 single point (6 atoms, 81 k-points): 18 s on 16 vCPUs (AMD EPYC).", "r²SCAN DFPT permittivity and Born charges with their ground state (6 atoms, 144 k-points, 144-point k-mesh for the density and further k-points of its own for the field's response): 24 s on 4 vCPUs (AMD EPYC).", "pydefect, image-charge correction: 2 s on 4 vCPUs (AMD EPYC).", "HSE06 ΔSCF core-level binding energy from a ground state and a spin-polarised core-hole run (54 atoms, 9 k-points): 40 min on 32 vCPUs (Intel Xeon).", "r²SCAN+rVV10 single point (6 atoms, 81 k-points): 5 s on 4 vCPUs (AMD EPYC).", "r²SCAN single point (6 atoms, 81 k-points): 6 s on 4 vCPUs (AMD EPYC).", "r²SCAN ΔSCF core-level binding energy from a ground state and a spin-polarised core-hole run (54 atoms, 9 k-points): 90 s on 16 vCPUs (AMD EPYC).", "Together these used 22 vCPU-hours."]}}